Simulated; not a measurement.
{"formula": "Sr2AgGeSi2", "space_group": "Fmmm", "property": "electric field gradients and quadrupole couplings", "method": {"name": "r²SCAN", "program": "dft", "known_error": "In our tests on 74 crystals, 83 quadrupole couplings of various elements lay typically 10% from the measured ones, and within 25% four times in five, though small ones can be far off."}, "notes": ["The gradients are for atoms at rest. Vzz is the tensor's principal value of largest size. A coupling is the size of eQVzz/h, for the isotope's tabulated quadrupole moment Q (Stone, IAEA, INDC(NDS)-0833, 2021). A site's number counts its element's sites in the structure's order."], "caution": "Some of these results are doubtful; see the notes after them.", "structure": {"cell": {"a": 8.536, "b": 9.283, "c": 14.747}, "sites": [["Sr", "8f", 0.25, 0.25, 0.25], ["Sr", "8h", 0, 0.2462, 0], ["Ag", "8i", 0, 0, 0.3377], ["Ge", "8i", 0, 0, 0.1623], ["Si", "16n", 0.246, 0, 0.0797]], "relaxed_in": "r²SCAN", "starting_structure": "a calculated one from the Open Quantum Materials Database"}, "values": {"sites": {"Sr1": {"Vzz_1e21_V_per_m2": 0.61, "asymmetry": 0.11, "isotope": "87Sr", "quadrupole_coupling_size_MHz": 4.51, "highest_NQR_line_MHz": 0.751}, "Sr2": {"Vzz_1e21_V_per_m2": 0.55, "asymmetry": 0.88, "isotope": "87Sr", "quadrupole_coupling_size_MHz": 4.02, "highest_NQR_line_MHz": 0.626}, "Ag": {"Vzz_1e21_V_per_m2": 14.3, "asymmetry": 0.33}, "Ge": {"Vzz_1e21_V_per_m2": 4.81, "asymmetry": 0.54, "Vzz_axis": "along a", "isotope": "73Ge", "quadrupole_coupling_size_MHz": 22.8, "highest_NQR_line_MHz": 3.71}, "Si": {"Vzz_1e21_V_per_m2": 1.84, "asymmetry": 0.41}}}, "ground_state": {"method": "r²SCAN", "program": "dft", "energy_above_hull_meV_per_atom": 1, "magnetic_order": "none"}, "notes_on_the_results": {"notes": ["By Löwdin's projections, Ge's p orbital along the axis of Vzz holds 0.87 electrons, and the two across it 1.12 each on average. These counts move charge from anions to cations, so they compare only between sites with like neighbours, and to about 0.03 electron. In our tests such counts followed large changes of a gradient, but not always those of about 10%.", "At Sr1, Sr2, Ag and Si, a coarser mesh of k-points may change the gradient by up to a quarter, or by 0.04 × 10²¹ V/m² where it is small.", "Where the asymmetry is near 1, Vzz's sign and axis say little."]}, "run_times": {"this_property": ["r²SCAN single point with electric field gradients, 2 runs (12 atoms): 7 s (360 k-points) and 19 s (720 k-points) on 16 vCPUs (AMD EPYC).", "r²SCAN single point (12 atoms, 360 k-points): 13 s on 16 vCPUs (AMD EPYC).", "Together these used 10 vCPU-minutes."]}}